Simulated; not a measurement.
{"formula": "C12H8N4O9", "space_group": "P-1", "property": "relaxed structure and formation energy", "method": {"name": "r²SCAN+rVV10", "program": "dft", "known_error": "On molecular and organic crystals with hydrogen in our tests, none with a Hubbard U, it put 14 formation energies 0.1 eV per atom below their measured enthalpies, and made volumes 5% too small, on average. Its competing phases and elements may have used any of our builds. Put on one zero, their energies agreed within 0.13 meV per atom in nine of ten, but about one magnetic run in fifty ended in another state."}, "notes": ["The hull is built from a list of measured and predicted phases of these elements, in the same method. Most of those were relaxed by a learned potential and then loosely by DFT, which in a few left the potential's cell as it was.", "The formation energy leaves out zero-point energy, which matters with so much hydrogen, and in our tests those of compounds rich in N–H bonds lay 0.06 to 0.19 eV per atom below their measured enthalpies.", "The cohesive energy is relative to free atoms, and not to free molecules.", "An organic compound can lie far above the hull and still keep, since its bonds change only over high barriers.", "The groups are judged by their atoms' distances, and leave out bonds to metals.", "A label such as C1 counts that element's sites, in the structure's order.", "The formation energy is relative to graphite, H₂ molecules, O₂ molecules and N₂ molecules.", "Our list of phases has no other structure of this formula, so none was compared.", "In a crystal of molecules, the gap in r²SCAN+rVV10 was typically 35 to 45% narrower than by G₀W₀ in our tests."], "caution": "Some of these results are doubtful; see the notes after them.", "structure": {"cell": {"a": 7.971, "b": 7.584, "c": 11.621, "alpha": 91.21, "beta": 93.22, "gamma": 112.35}, "sites": [["C", "2i", 0.0334, 0.2633, 0.0218], ["C", "2i", 0.1029, 0.2062, 0.9275], ["C", "2i", 0.1345, 0.3071, 0.1263], ["C", "2i", 0.1503, 0.788, 0.4576], ["C", "2i", 0.2095, 0.9811, 0.487], ["C", "2i", 0.2193, 0.6761, 0.5209], ["C", "2i", 0.2763, 0.2026, 0.9348], ["C", "2i", 0.312, 0.2973, 0.1441], ["C", "2i", 0.3389, 0.0585, 0.5793], ["C", "2i", 0.3728, 0.2428, 0.0397], ["C", "2i", 0.4018, 0.2648, 0.6135], ["C", "2i", 0.4073, 0.9418, 0.6391], ["H", "2i", 0.0995, 0.7283, 0.9865], ["H", "2i", 0.0517, 0.7239, 0.3859], ["H", "2i", 0.1595, 1.0734, 0.438], ["H", "2i", 0.1826, 0.5255, 0.5028], ["H", "2i", 0.3327, 0.1643, 0.8604], ["H", "2i", 0.3964, 0.6714, 0.6549], ["H", "2i", 0.4283, 0.5375, 0.2874], ["H", "2i", 0.5101, -0.0087, 0.71], ["O", "2i", 0.0531, 0.5547, 0.803], ["O", "2i", 0.0636, 0.0969, 0.7388], ["O", "2i", 0.1015, 0.3457, 0.3201], ["O", "2i", 0.1638, 0.8669, 0.1843], ["O", "2i", 0.3293, 0.3666, 0.5725], ["O", "2i", 0.3521, 0.6919, 0.0356], ["O", "2i", 0.406, 0.8518, 0.8802], ["O", "2i", 0.4119, 0.3448, 0.2366], ["O", "2i", 0.5407, 0.3219, 0.6907], ["N", "2i", 0.0064, 0.8575, 0.1793], ["N", "2i", 0.0561, 0.3705, 0.2208], ["N", "2i", 0.3445, 0.7554, 0.6087], ["N", "2i", 0.4489, 0.7666, 0.9578]], "relaxed_in": "r²SCAN+rVV10", "before_relaxation": {"source": "a measured one from the Crystallography Open Database", "space_group": "P-1", "cell": {"a": 8.063, "b": 8.08, "c": 12.03, "alpha": 93.27, "beta": 95.87, "gamma": 113.46}, "sites": [["C", "2i", 0.0333, 0.2593, 0.024], ["C", "2i", 0.0953, 0.2055, 0.9315], ["C", "2i", 0.1439, 0.3077, 0.1254], ["C", "2i", 0.1764, 0.7512, 0.4688], ["C", "2i", 0.2103, 0.9317, 0.4931], ["C", "2i", 0.2633, 0.6734, 0.5391], ["C", "2i", 0.2661, 0.204, 0.9391], ["C", "2i", 0.3226, 0.3086, 0.142], ["C", "2i", 0.3328, 0.0319, 0.586], ["C", "2i", 0.3725, 0.2507, 0.0416], ["C", "2i", 0.3752, 0.2291, 0.612], ["C", "2i", 0.4172, 0.9481, 0.6535], ["H", "2i", 0.0812, 0.7374, 0.9823], ["H", "2i", 0.0959, 0.6831, 0.4059], ["H", "2i", 0.151, 0.9858, 0.4471], ["H", "2i", 0.2408, 0.5515, 0.5245], ["H", "2i", 0.3085, 0.1718, 0.8758], ["H", "2i", 0.4332, 0.7224, 0.6713], ["H", "2i", 0.491, 0.5924, 0.2837], ["H", "2i", 0.4998, 0.0133, 0.7163], ["O", "2i", 0.0094, 0.5395, 0.7945], ["O", "2i", 0.0448, 0.123, 0.7419], ["O", "2i", 0.1092, 0.3296, 0.3122], ["O", "2i", 0.1795, 0.8745, 0.1801], ["O", "2i", 0.3033, 0.3057, 0.5558], ["O", "2i", 0.3568, 0.6864, 0.0273], ["O", "2i", 0.4007, 0.8314, 0.8826], ["O", "2i", 0.4312, 0.3651, 0.2344], ["O", "2i", 0.4977, 0.3033, 0.7006], ["N", "2i", 0.0215, 0.8524, 0.1762], ["N", "2i", 0.0753, 0.3677, 0.2216], ["N", "2i", 0.3798, 0.7731, 0.6282], ["N", "2i", 0.4486, 0.7551, 0.9543]]}}, "values": {"formation_energy_eV_per_atom": -0.256, "energy_above_hull_meV_per_atom": 484, "cohesive_energy_eV_per_atom": 4.98, "band_gap_eV": 2.43, "gap_is_direct": false, "least_direct_gap_eV": 2.46, "density_g_per_cm3": 1.81, "volume_Å3_per_atom": 9.82, "magnetic_order": "none", "covalent_groups_of_non_metals_per_formula_unit": {"C6H2N3O7": 1, "C6H6NO2": 1}, "dimensions_of_bonding": 0, "is_polar": false, "nearest_neighbours_Å": {"H–O": 1.02, "H–N": 1.03, "C–H": 1.08, "C–O": 1.22, "O–N": 1.23, "C–C": 1.37}, "neighbours": {"C1, C4, C5 and C7": "1 H at 1.08 to 1.09 Å and 2 C at 1.37 to 1.40 Å (C–C–C 119°)", "C2, C3 and C10": "2 C at 1.37 to 1.45 Å and 1 N at 1.44 to 1.45 Å", "C6 and C12": "1 H at 1.08 Å, 1 N at 1.34 Å and 1 C at 1.38 Å (N–C–C 119 to 120°)", "C8": "1 O at 1.26 Å and 2 C at 1.44 and 1.45 Å", "C9": "3 C (1 at 1.38, 1 at 1.40 and 1 at 1.49 Å)", "C11": "2 O at 1.22 and 1.31 Å (125° apart) and 1 C at 1.49 Å", "H1, H2, H3, H4, H5 and H8": "1 C at 1.08 to 1.09 Å", "H6": "1 N at 1.03 Å, facing 1 O at 1.97 Å (N–H···O 148°)", "H7": "1 O at 1.02 Å, facing 1 O at 1.52 Å (O–H···O 168°)", "O1, O2, O3, O4, O6 and O7": "1 N at 1.23 to 1.24 Å", "O5 and O8": "1 C at 1.22 to 1.26 Å", "O9": "1 H at 1.02 Å and 1 C at 1.31 Å", "N1, N2 and N4": "2 O at 1.23 to 1.24 Å (123 to 124° apart) and 1 C at 1.44 to 1.45 Å", "N3": "1 H at 1.03 Å and 2 C at 1.34 Å (C–N–C 123°)"}, "lowest_mixture_of_other_formulas": [{"formula": "C3H3O3N3", "space_group": "C2/c", "share_of_atoms": 0.364, "formation_energy_eV_per_atom": -0.711, "structure_is_from": "the Materials Project"}, {"formula": "NH4HCO3", "space_group": "Pccn", "share_of_atoms": 0.303, "formation_energy_eV_per_atom": -0.965, "structure_is_from": "the Materials Project"}, {"formula": "C", "share_of_atoms": 0.197}, {"formula": "CO2", "space_group": "Pa-3", "share_of_atoms": 0.136, "formation_energy_eV_per_atom": -1.384, "structure_is_from": "the Materials Project"}], "energy_above_that_mixture_meV_per_atom": 484}, "measured": ["Measured at an unlisted temperature: a = 8.063 Å, b = 8.080 Å, c = 12.030 Å, α = 93.27°, β = 95.87° and γ = 113.46° (Acta Crystallographica E, 2005; COD 2206552). The relaxed volume is 8.9% smaller. In the measured cell, the relaxed fractional coordinates put the farthest atom 0.70 Å from its measured place. One N atom's 2 nearest O in the measured crystal lie at a mean of 1.20 Å, and in the relaxed one the same atoms lie at a mean of 1.23 Å. Either the calculation or the measurement may be at fault, since published coordinates are often much less sure than the cell."], "notes_on_the_results": {"notes": ["DFT reaches this structure both by itself and after a learned potential has taken the relaxation's first steps. No distortion of lower symmetry was looked for, except any that an order of spins or orbitals brings, so the crystal may be unstable against one.", "The crystal's relaxation moved far from the starting structure.", "Its volume ends 9% smaller and its cell's b ends 6% shorter than in the measured structure from which it began. The calculation leaves out thermal and zero-point expansion.", "The strongest bonds, judged by their lengths, form separate C₆H₂O₇N₃ and C₆H₆O₂N groups, and the shortest contact between those is H–O at 1.52 Å. Between atoms other than H it is O–O at 2.53 Å.", "No moments survive from a start with parallel spins.", "The band gap is indirect, from the zone-boundary point k = (0, 0.5, −0.5) to a point near k = (0.26, −0.44, 0.35). At their nearest, the two edges' k-points lie 0.26 Å⁻¹ apart. The least direct gap lies at a point near k = (0.19, −0.46, 0.36). Here k is in the reciprocal axes of the conventional cell."]}, "run_times": {"relaxation_and_ground_state": ["The learned potential PET-MAD, first guess at the structure, which DFT may not use (66 atoms): 2.3 min on 4 vCPUs (AMD EPYC).", "r²SCAN+rVV10 single point, 2 runs (66 atoms, 18 k-points, spin-polarised): 14 to 20 s each on 16 vCPUs (AMD EPYC).", "r²SCAN+rVV10 relaxation, 5 runs (66 atoms): from 7 s (12 k-points, 2 steps) to 73 s (12 k-points, 14 steps) on 16 vCPUs, summing to 3.3 min.", "r²SCAN+rVV10 single point with band energies, 3 runs (66 atoms, 18 k-points): from 12 s (bands at 30 k-points) to 39 s (bands at 96 k-points) on 16 vCPUs, summing to 65 s.", "Together these used 88 vCPU-minutes."]}}